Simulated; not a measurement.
{"material": "amorphous SiO₂/largely crystalline HfO₂ with an oxide layer of 75% W and 25% Na", "family": "dipole layers between amorphous silica and largely crystalline hafnia", "design": {"dopant": "W", "codopant": "Na", "share": 25}, "added_cations_1e14_per_cm2": {"Na": 1.81, "W": 5.44}, "method": "Learned potentials made this structure. NEP89 quenched the two films, and PET-MAD relaxed them, and then, with every mass set to 25 u, melted the middle of the stack at 5000 K, held it at 3200 K for 4.5 ps, cooled it to 1400 K in 9 ps and then to 100 K, and relaxed it. r²SCAN at 500 eV (PAW, Γ point, dipole correction) then relaxed it for up to 12 steps, towards 0.12 eV/Å. Atoms tagged 0 stayed where the potentials put them, and those tagged 2 moved as one body. The undoped stacks' and crystalline oxides' values were calculated beforehand in the DFT code, with the same PAW files. A threshold shift is the vacuum step of a blank, which is the same stack with a layer of HfO₂, less this stack's.", "check_against_measurements": "This method missed its check: for six elements, differences between mean shifts were 0.32 V off, where 0.25 was allowed and predicting no change gives 0.44. That supports a large change's direction, and not its size. The other quantities are unchecked. No measured shift was compared for Na. No measured shift was compared for W.", "limits": "There is no silicon channel, gate metal or fixed charge, and the layer was put at the interface by hand. The potentials have no explicit long-range electrostatics. PET-MAD's energies favour large dipoles more than r²SCAN's do, so it probably exaggerates differences between layers. The slab's free faces can set its gap. The melt's height is fixed by an assumed volume for each oxide, which the added thickness mostly repeats.", "note": "This is one small glass. Its step scatters from glass to glass by 0.6 to 1.2 V, depending on the layer, so only the mean of many is a prediction. A state's shares are as the DFT code divides it among the atoms, and another division would give other shares.", "zero_of_the_shifts": "The blank only adds HfO₂ to HfO₂, which should shift nothing, yet its vacuum step lies 0.26 ± 0.05 V from that of the stack with no layer, for an unknown cause. So the zero of these shifts is unsure by about that much, and those from the blank were mostly more negative than the measured ones.", "threshold_shift_of_all_cells_V": {"mean": -0.614, "standard_error": 0.08, "cells": 126, "mean_from_the_stack_with_no_layer": -0.355}, "r2SCAN": {"vacuum_step_hafnia_less_silica_eV": 0.18, "slab_gap_eV": 3.087, "highest_filled_state_shares": {"Si": 0.0, "O": 0.94, "Hf": 0.05, "W": 0.0, "Na": 0.01}, "lowest_empty_state_shares": {"Si": 0.01, "O": 0.38, "Hf": 0.08, "W": 0.54, "Na": 0.0}, "threshold_shift_V": -1.72, "largest_force_left_eV_per_angstrom": 0.079, "dopants": {"Na": {"effective_coordination_number": 5.01, "oxygen_bond_angstrom": 2.351, "share_of_its_oxygens_on_Si": 0.0, "share_of_its_oxygens_on_Hf": 0.64}, "W": {"effective_coordination_number": 4.42, "oxygen_bond_angstrom": 1.823, "share_of_its_oxygens_on_Si": 0.21, "share_of_its_oxygens_on_Hf": 0.64}}, "Si_O_Si_bridges": 41, "oxygens_on_one_Si": 14, "O_O_bonds": 0}, "structure_from_the_learned_potentials": {"cell_angstrom": [10.5, 10.5, 31.0], "elements": "Si O Si O O O O Si Si Si O Si Si O O O O O Si O O O Si Si O O Si O O Si Si O Si O O O O O Si O O Si O O O O O Si Si O O O O Si Si O O O O O O Si Si O O O O Si O Si O O O Hf Hf O Hf Hf O Hf Hf O O O O O O O O O Hf Hf Hf O O O O O O O Hf Hf Hf Hf O O O O Hf O O O Hf O O Hf O O O O O Hf O O O O O Hf O O O O Hf O Hf Hf Hf Hf O O O O O Hf O W O O W O W O O O O O W W O O O O O O Na W O Na O O O", "tags": "111110010000110110011101010101100001001110000101001011000001110010111011222111211211211111222111121211121212111112122212112122121112111112111221111111111111111111111111111", "positions_angstrom": [[6.42, 6.206, 9.968], [10.499, 8.619, 13.678], [0.741, 3.608, 10.739], [0.099, 0.891, 12.67], [6.967, 0.691, 9.613], [4.228, 0.771, 6.265], [3.615, 0.023, 8.62], [10.39, 6.523, 10.433], [8.544, 1.323, 6.381], [1.654, 8.799, 6.886], [7.317, 7.693, 6.363], [6.32, 3.353, 6.418], [8.078, 5.77, 12.194], [8.248, 10.282, 14.565], [10.498, 6.438, 8.807], [6.866, 5.285, 11.232], [8.901, 6.606, 11.053], [3.289, 8.769, 6.716], [4.272, 9.977, 7.235], [6.086, 7.741, 10.416], [8.048, 1.247, 12.023], [7.585, 6.886, 13.261], [1.027, 1.058, 6.097], [5.985, 1.884, 9.279], [3.034, 5.487, 8.282], [4.87, 2.337, 10.255], [7.544, 6.204, 7.005], [0.655, 7.768, 11.117], [8.376, 9.32, 8.246], [2.954, 10.466, 11.586], [8.872, 3.596, 14.347], [3.107, 3.1, 7.392], [0.102, 6.146, 7.227], [7.594, 2.522, 5.833], [7.888, 10.376, 5.966], [4.081, 5.717, 14.738], [9.104, 5.886, 6.698], [1.35, 9.315, 8.427], [9.571, 1.264, 11.516], [9.597, 0.12, 10.313], [0.434, 5.145, 11.04], [2.081, 4.222, 7.927], [1.308, 1.248, 7.702], [0.946, 4.78, 6.919], [2.177, 1.953, 5.319], [9.908, 2.675, 10.764], [8.712, 1.345, 8.026], [4.648, 8.172, 11.027], [7.343, 9.203, 6.966], [6.665, 4.953, 6.425], [3.306, 1.193, 12.557], [1.139, 9.95, 5.838], [2.185, 9.367, 12.453], [3.659, 5.791, 9.743], [8.544, 0.18, 9.15], [5.803, 9.532, 7.357], [6.145, 2.661, 7.896], [0.892, 7.412, 6.577], [7.179, 6.339, 8.584], [8.709, 4.546, 12.996], [1.408, 3.558, 9.254], [7.489, 0.82, 13.517], [2.012, 0.276, 8.814], [4.918, 3.121, 5.581], [3.239, 4.878, 10.986], [10.025, 1.533, 5.737], [1.982, 0.585, 10.389], [1.105, 8.171, 12.629], [5.17, 5.367, 9.446], [3.613, 2.255, 6.092], [3.538, 7.37, 10.123], [4.297, 9.743, 11.012], [1.978, 9.711, 23.832], [8.984, 8.04, 24.963], [0.245, 5.603, 23.354], [7.265, 6.247, 21.458], [8.935, 2.727, 22.874], [10.093, 9.527, 15.455], [8.994, 4.613, 23.86], [1.495, 4.441, 17.884], [5.693, 7.719, 21.198], [7.235, 6.794, 25.091], [0.661, 8.496, 16.65], [7.283, 1.275, 22.585], [5.482, 1.647, 24.537], [5.872, 6.978, 19.311], [8.484, 8.16, 15.575], [4.0, 7.255, 17.414], [9.18, 1.138, 19.914], [3.71, 6.734, 21.41], [3.725, 0.312, 24.37], [7.226, 0.311, 24.381], [5.482, 8.048, 24.956], [5.041, 9.5, 20.613], [3.73, 3.754, 22.281], [3.013, 2.974, 14.285], [2.29, 9.634, 20.821], [3.737, 9.234, 25.673], [0.268, 6.309, 21.412], [8.985, 1.643, 24.553], [0.594, 0.323, 20.616], [3.758, 3.147, 11.798], [3.823, 0.487, 20.626], [3.745, 5.606, 23.353], [2.52, 4.499, 19.507], [1.984, 1.647, 24.535], [7.459, 8.782, 21.164], [1.973, 7.141, 23.156], [2.381, 0.908, 17.187], [3.814, 1.138, 22.577], [10.332, 3.296, 17.932], [10.435, 8.912, 20.92], [2.01, 2.739, 22.723], [5.495, 4.62, 23.85], [5.472, 4.119, 18.399], [0.224, 0.309, 24.38], [5.475, 7.14, 23.15], [3.734, 6.792, 25.094], [5.879, 0.973, 13.947], [0.23, 9.229, 25.681], [5.151, 2.196, 20.686], [1.275, 1.972, 13.864], [7.224, 9.232, 25.681], [2.05, 1.804, 20.854], [1.994, 4.617, 23.851], [0.235, 6.789, 25.1], [7.273, 3.718, 22.293], [7.25, 5.604, 23.352], [0.211, 3.621, 22.34], [10.466, 3.264, 14.429], [7.835, 2.564, 17.979], [5.484, 9.712, 23.821], [6.888, 4.08, 16.998], [1.673, 6.024, 16.749], [4.03, 3.213, 19.24], [8.945, 7.531, 21.095], [5.541, 2.712, 22.711], [1.981, 8.043, 24.961], [2.689, 3.018, 17.337], [6.825, 9.054, 17.684], [0.066, 1.06, 22.467], [8.988, 7.136, 23.155], [8.978, 9.707, 23.835], [1.859, 7.61, 21.09], [3.793, 1.232, 18.722], [7.299, 8.447, 14.184], [0.804, 0.914, 18.571], [3.944, 0.983, 15.741], [7.124, 7.399, 18.139], [2.994, 8.306, 15.328], [9.442, 1.706, 18.198], [5.18, 3.3, 13.079], [8.378, 4.334, 15.67], [2.038, 6.921, 13.21], [8.013, 2.24, 14.253], [5.577, 3.214, 15.788], [2.319, 7.704, 17.403], [3.652, 7.224, 14.092], [4.628, 7.595, 12.533], [6.91, 6.115, 16.904], [1.78, 7.333, 19.1], [9.292, 0.46, 16.96], [6.97, 9.598, 12.81], [1.117, 0.685, 15.451], [4.855, 9.415, 16.618], [4.701, 2.231, 14.618], [5.684, 8.196, 14.867], [7.06, 0.344, 20.498], [8.684, 7.175, 19.018], [2.784, 9.551, 17.672], [1.67, 3.048, 11.938]]}, "structure_after_r2SCAN": {"cell_angstrom": [10.5, 10.5, 31.0], "elements": "Si O Si O O O O Si Si Si O Si Si O O O O O Si O O O Si Si O O Si O O Si Si O Si O O O O O Si O O Si O O O O O Si Si O O O O Si Si O O O O O O Si Si O O O O Si O Si O O O Hf Hf O Hf Hf O Hf Hf O O O O O O O O O Hf Hf Hf O O O O O O O Hf Hf Hf Hf O O O O Hf O O O Hf O O Hf O O O O O Hf O O O O O Hf O O O O Hf O Hf Hf Hf Hf O O O O O Hf O W O O W O W O O O O O W W O O O O O O Na W O Na O O O", "tags": "111110010000110110011101010101100001001110000101001011000001110010111011222111211211211111222111121211121212111112122212112122121112111112111221111111111111111111111111111", "positions_angstrom": [[6.412, 6.283, 9.97], [10.604, 8.725, 13.756], [0.724, 3.617, 10.707], [0.079, 1.002, 12.716], [6.972, 0.712, 9.611], [4.228, 0.771, 6.265], [3.615, 0.023, 8.62], [10.426, 6.559, 10.445], [8.544, 1.323, 6.381], [1.654, 8.799, 6.886], [7.317, 7.693, 6.363], [6.32, 3.353, 6.418], [8.105, 5.939, 12.193], [8.31, 10.435, 14.595], [10.498, 6.438, 8.807], [6.873, 5.436, 11.27], [8.929, 6.721, 11.018], [3.289, 8.769, 6.716], [4.272, 9.977, 7.235], [6.071, 7.827, 10.369], [8.033, 1.371, 12.039], [7.673, 7.098, 13.244], [1.027, 1.058, 6.097], [5.989, 1.916, 9.306], [3.034, 5.487, 8.282], [4.89, 2.398, 10.285], [7.544, 6.204, 7.005], [0.739, 7.73, 11.207], [8.376, 9.32, 8.246], [2.973, 10.518, 11.569], [8.911, 3.782, 14.336], [3.107, 3.1, 7.392], [0.102, 6.146, 7.227], [7.594, 2.522, 5.833], [7.888, 10.376, 5.966], [4.181, 5.945, 14.947], [9.104, 5.886, 6.698], [1.35, 9.315, 8.427], [9.554, 1.317, 11.532], [9.558, 0.134, 10.353], [0.392, 5.144, 11.017], [2.081, 4.222, 7.927], [1.308, 1.248, 7.702], [0.946, 4.78, 6.919], [2.177, 1.953, 5.319], [9.895, 2.684, 10.713], [8.712, 1.345, 8.026], [4.645, 8.22, 11.038], [7.343, 9.203, 6.966], [6.665, 4.953, 6.425], [3.345, 1.25, 12.508], [1.139, 9.95, 5.838], [2.228, 9.428, 12.459], [3.651, 5.82, 9.748], [8.544, 0.18, 9.15], [5.803, 9.532, 7.357], [6.145, 2.661, 7.896], [0.892, 7.412, 6.577], [7.179, 6.339, 8.584], [8.74, 4.71, 12.978], [1.399, 3.553, 9.233], [7.52, 0.975, 13.561], [2.012, 0.276, 8.814], [4.918, 3.121, 5.581], [3.204, 4.902, 10.969], [10.025, 1.533, 5.737], [1.968, 0.602, 10.38], [1.191, 8.209, 12.707], [5.17, 5.415, 9.473], [3.613, 2.255, 6.092], [3.537, 7.397, 10.142], [4.306, 9.792, 10.983], [1.885, 10.277, 24.039], [8.891, 8.605, 25.17], [0.152, 6.169, 23.561], [7.185, 6.8, 21.661], [8.841, 3.3, 23.097], [10.194, 9.757, 15.482], [8.9, 5.179, 24.067], [1.477, 4.769, 17.896], [5.61, 8.244, 21.39], [7.142, 7.36, 25.297], [0.701, 8.841, 16.784], [7.183, 1.843, 22.79], [5.389, 2.213, 24.744], [5.79, 7.448, 19.509], [8.562, 8.344, 15.597], [4.048, 7.599, 17.56], [9.141, 1.501, 19.957], [3.623, 7.259, 21.624], [3.632, 0.878, 24.576], [7.133, 0.877, 24.588], [5.388, 8.614, 25.163], [4.958, 10.038, 20.852], [3.633, 4.305, 22.518], [3.09, 3.168, 14.069], [2.213, 10.157, 20.984], [3.644, 9.8, 25.88], [0.187, 6.854, 21.611], [8.892, 2.209, 24.76], [0.51, 0.844, 20.813], [3.759, 3.219, 11.868], [3.731, 1.014, 20.845], [3.652, 6.172, 23.56], [2.506, 4.894, 19.503], [1.891, 2.213, 24.742], [7.368, 9.332, 21.362], [1.88, 7.706, 23.363], [2.374, 1.265, 17.307], [3.73, 1.697, 22.78], [10.322, 3.595, 17.916], [10.374, 9.44, 21.166], [1.92, 3.29, 22.924], [5.402, 5.186, 24.057], [5.5, 4.421, 18.376], [0.131, 0.875, 24.587], [5.382, 7.706, 23.357], [3.641, 7.358, 25.3], [5.945, 1.155, 14.121], [0.137, 9.795, 25.888], [5.037, 2.758, 20.85], [1.294, 2.13, 13.856], [7.131, 9.798, 25.888], [1.946, 2.322, 21.055], [1.901, 5.183, 24.058], [0.142, 7.354, 25.306], [7.174, 4.283, 22.503], [7.157, 6.17, 23.559], [0.118, 4.177, 22.551], [10.511, 3.452, 14.407], [7.838, 2.841, 17.958], [5.39, 10.278, 24.028], [6.945, 4.398, 17.023], [1.686, 6.423, 16.89], [4.029, 3.628, 19.276], [8.857, 8.091, 21.314], [5.439, 3.279, 22.926], [1.888, 8.609, 25.168], [2.686, 3.379, 17.337], [6.822, 9.354, 17.688], [-0.04, 1.601, 22.657], [8.894, 7.702, 23.362], [8.885, 10.273, 24.042], [1.772, 8.146, 21.282], [3.712, 1.636, 18.886], [7.374, 8.62, 14.238], [0.816, 1.285, 18.691], [3.934, 1.383, 15.822], [7.085, 7.764, 18.341], [3.087, 8.561, 15.375], [9.451, 1.999, 18.222], [5.297, 3.41, 13.042], [8.386, 4.564, 15.624], [2.156, 7.025, 13.345], [8.094, 2.401, 14.249], [5.64, 3.57, 15.752], [2.377, 8.072, 17.563], [3.775, 7.42, 14.215], [4.675, 7.686, 12.559], [7.071, 6.409, 17.154], [1.838, 7.832, 19.276], [9.368, 0.736, 16.994], [6.955, 9.792, 12.894], [1.174, 0.916, 15.481], [4.889, 9.747, 16.58], [4.796, 2.489, 14.65], [5.748, 8.33, 14.915], [6.984, 0.912, 20.719], [8.634, 7.686, 19.252], [2.866, 9.919, 17.687], [1.652, 3.064, 11.897]]}, "run_times": ["melt and quench of 2 cells with the learned potential PET-MAD, 64 runs (171 atoms): 2,325 to 6,696 s each on 4 vCPUs (AMD EPYC, Intel Xeon).", "r²SCAN relaxation, 127 runs (171 atoms): 141 to 1,203 s each on 16 vCPUs (AMD EPYC, Intel Xeon).", "HSE06 single point, 4 runs (171 atoms): 728 to 1,085 s each on 16 vCPUs (AMD EPYC, Intel Xeon)."]}